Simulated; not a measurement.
{"formula": "Zr3Pd2Ga4", "space_group": "C2/m", "property": "orbital make-up of the electronic states", "method": {"name": "r²SCAN, with Löwdin's projections of the states", "program": "our DFT code", "known_error": "In our tests on 61 crystals, our DFT code and VASP agreed within 0.05 eV on a centre and 1 point on a share nine times in ten, but another choice of orbitals often changes a share by 10 to 60% of itself, and typically moves a centre by 0.1 eV, or by 0.3 for an early metal's d and 0.7 for a metal's p."}, "notes": ["Our DFT code projects the states on free atoms' orbitals, made orthogonal by Löwdin's method, and our own script averages over energy, so counts and shares are approximate.", "A shell's centre is the mean energy of the middle 80% of its filled states, over all its element's atoms, and its marks are the means around their 10% and 90% points. Its count includes its share of the bonds, so a formally empty shell has one too.", "Energies are from the Fermi level, and states are counted down to −12 eV, or −17 for Zr 4d, Ga 4s and Ga 4p. A shell may have gaps between its marks, so its centre is a mean and needn't be a level. Weight in a distant band can pull a mark far out, and the centre too.", "Densities of states are of both spins, and are converged to about 5%, except beside narrow peaks and in dips. Those at the Fermi level are averaged over about 0.1 eV, so beside a steep edge they take in its tail.", "The rest of the states lies in shells that aren't named, such as most elements' outer s, or in no orbital, as between the atoms. Most metals' empty p shells aren't projected on, so their neighbours' counts and shares take in part of that weight."], "structure": {"cell": {"a": 9.766, "b": 4.409, "c": 8.31, "beta": 119.09}, "sites": [["Zr", "2a", 0, 0, 0], ["Zr", "4i", 0.339, 0, 0.3262], ["Pd", "4i", 0.3877, 0, 0.7227], ["Ga", "4i", 0.0823, 0, 0.4131], ["Ga", "4i", 0.2987, 0, 0.9631]], "relaxed_in": "r²SCAN", "starting_structure": "a calculated one from the Alexandria database"}, "values": {"filled_shells": {"Zr 4d": {"electrons_per_atom": 3.0, "centre_eV": -2.2, "lower_mark_eV": -6.0, "upper_mark_eV": -0.3}, "Pd 4d": {"electrons_per_atom": 9.1, "centre_eV": -3.83, "lower_mark_eV": -5.0, "upper_mark_eV": -2.3}, "Ga 4s": {"electrons_per_atom": 1.1, "centre_eV": -7.0, "lower_mark_eV": -9.1, "upper_mark_eV": -2.5}, "Ga 4p": {"electrons_per_atom": 2.3, "centre_eV": -3.07, "lower_mark_eV": -6.8, "upper_mark_eV": -0.8}}, "states_at_the_fermi_level_per_eV_per_atom": 0.6, "mean_states_per_eV_per_atom_in_ranges_from_the_fermi_level": {"−1.5 to 0 eV": 0.58, "−0.3 to 0 eV": 0.48, "0 to 0.3 eV": 0.69, "0 to 1.5 eV": 0.5}, "shares_at_the_fermi_level_percent": {"Zr 4d": 61, "Ga 4p": 18, "Pd 4d": 14, "Ga 4s": 2, "the rest": 5}, "states_at_the_fermi_level_per_eV_per_atom_of_its_element": {"Zr 4d": 1.1, "Pd 4d": 0.39, "Ga 4s": 0.026, "Ga 4p": 0.24}}, "ground_state": {"method": "r²SCAN", "program": "our DFT code", "energy_above_hull_meV_per_atom": 50, "magnetic_order": "none"}, "notes_on_the_results": {"notes": ["Within 1.5 eV of the Fermi level the density of states, per eV and atom and averaged over about 0.1 eV, is highest (0.78) at +1.45 eV. Within 1.5 eV of the Fermi level it is lowest (0.30) at +0.50 eV."]}, "run_times": {"this_property": ["Our DFT code, r²SCAN single point with density of states (9 atoms, 9×9×9 k-mesh, 17×17×17 k-mesh for the density of states): 78 s on 16 vCPUs (AMD EPYC)."]}}